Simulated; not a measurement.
{"formula": "Rb2Mn2C12O12·2H2O", "space_group": "P2_1/c", "property": "magnetic ground state among collinear orders", "method": {"name": "r²SCAN+rVV10", "program": "dft", "known_error": "On insulators without a U in our tests, it told rightly whether a magnet has a net moment or is an antiferromagnet in 124 of 135, missed measured ordered moments by 0.4 μB on average, and gave an order to 9 of 22 that really have none. Its competing phases and elements may have used any of our builds. Put on one zero, their energies agreed within 0.13 meV per atom in nine of ten, but about one magnetic run in fifty ended in another state."}, "notes": ["The moments are spins alone, and a site's is that within a sphere whose radius is about 0.4 of its atom's shortest bond.", "Without a U, the gap in r²SCAN+rVV10 of a compound with moments on an open d shell can be several times too narrow."], "caution": "Some of these results are doubtful; see the notes after them.", "values": {"magnetic_order": "antiferromagnetic", "kind_of_order_is_decided_in_this_method": true, "net_moment_μB_per_formula_unit": 0.0, "site_moments_μB": {"Mn": [4.13, -4.13]}, "list_of_orders": [{"order": "the ground state's order (spins opposed in all of the Mn–Mn pairs at 4.74 Å, all at 5.64 Å and all at 6.52 Å)", "energy_meV_per_magnetic_atom": -4.5}, {"order": "spins opposed in all of the Mn–Mn pairs at 4.74 Å, all at 5.64 Å and none at 6.52 Å", "energy_meV_per_magnetic_atom": -4.3}, {"order": "spins opposed in all of the Mn–Mn pairs at 4.74 Å, half at 5.64 Å and none at 6.52 Å", "energy_meV_per_magnetic_atom": -3.5}, {"order": "spins opposed in all of the Mn–Mn pairs at 4.74 Å, half at 5.64 Å and all at 6.52 Å", "energy_meV_per_magnetic_atom": -3.4}, {"order": "parallel spins", "energy_meV_per_magnetic_atom": 0}]}, "structure": {"cell": {"a": 8.369, "b": 10.937, "c": 9.347, "beta": 118.32}, "sites": [["Rb", "4e", 0.1247, 0.1785, 0.1326], ["Mn", "4e", 0.4178, 0.5985, 0.6817], ["H", "4e", 0.3808, 0.1093, 0.4828], ["H", "4e", 0.418, 0.2478, 0.5228], ["C", "4e", 0.0564, 0.5594, 0.9012], ["C", "4e", 0.1251, 0.6128, 0.7921], ["C", "4e", 0.1179, 0.0096, 0.6682], ["C", "4e", 0.1724, 0.5528, 0.0684], ["C", "4e", 0.2422, 0.0302, 0.8474], ["C", "4e", 0.3441, 0.6266, 0.1367], ["O", "4e", 0.0448, 0.6997, 0.7016], ["O", "4e", 0.2103, 0.5267, 0.4478], ["O", "4e", 0.2615, 0.5549, 0.7993], ["O", "4e", 0.3283, 0.7317, 0.0761], ["O", "4e", 0.3664, 0.1088, 0.8829], ["O", "4e", 0.3871, 0.1718, 0.559], ["O", "4e", 0.4899, 0.5845, 0.2482]], "relaxed_in": "r²SCAN+rVV10", "starting_structure": "a measured one from the Crystallography Open Database"}, "ground_state": {"method": "r²SCAN+rVV10", "program": "dft", "energy_above_hull_meV_per_atom": 123}, "notes_on_the_results": {"notes": ["By their coarse meshes of k-points, the list's energies can be several meV off.", "Spins are opposed in all of the Mn–Mn pairs at 4.74 Å and in all at 5.64 Å. The spins form alternating (100) layers, 1.2 to 6.2 Å apart.", "This is the lowest state found from 13 collinear starts. The list's distances and energies, per Mn, are from rougher runs with fewer k-points, on the structure relaxed from parallel spins. With the full k-points, and relaxed only where that promised a gain, this state lies 4.5 meV per Mn below parallel spins. Relaxing this order promised next to no gain, so its structure is the one to which the parallel start relaxed. The list leaves out further states, from −2.7 up."]}}